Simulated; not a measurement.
{"step": "ScCp2Cl* → Sc(cyclo[CCHCHCHCH])CpCl* + H*", "covered_by": "C2H5*, 11 in the cell, or 5.4 a nm²", "abbreviations": {"Cp": "cyclopentadienyl, C5H5"}, "face": "Al₃Sc(111)", "about": "Part of a network of reactions for the thermal atomic layer deposition of Al3Sc on itself. The slab was cut from the crystal at rev-vdW-DF2's lattice (a = 4.094 Å), and is 7.3 Å thick, with its lowest 50% of atoms held and Al and Sc outermost. In rev-vdW-DF2 it had the lowest surface energy of 9 endings of 5 low-index faces that aren't polar, each in its smallest cell, at chemical potentials midway between those of the film's equilibria with its two neighbouring solids. In rev-vdW-DF2's tests of this slab with Cl, CO and an adatom, a finer k-mesh than the energies' moved an energy of adsorption by up to 0.03 eV (2.3%), a wider cell (where the site was the same) by 0.04 eV (2.8%), and more held layers by 0.11 eV (7.6%), where the percentages are of those energies' mean size.", "method": "Plane-wave PAW DFT in our DFT code. rev-vdW-DF2 made the structures and vibrations, from starts that learned potentials proposed, and r²SCAN+rVV10, optB88-vdW and RPBE are single points on those structures. optB88-vdW is close kin to rev-vdW-DF2, so their agreement shows little. RPBE has no dispersion, so it binds large fragments too weakly, to the slab and to each other. A star marks what is adsorbed. Energies are electronic, with no zero-point energy unless they say so. PET-MAD ran with D3 dispersion. The slab is Al84Sc28, with its lowest 56 atoms held, in a cell of 2.03 nm² by 27.5 Å, with a dipole correction. Its k-mesh is 2×2 shifted for structures and 2×2 shifted for energies, which are extrapolated from a Gaussian smearing of 0.2 eV. Each energy had a search for lower electronic states. rev-vdW-DF2's also tested for a magnet, and the other methods have spin only where it found one. In a bond or a structure the slab's atoms are marked (s) and the layer's (l), and z is from the slab's highest atom under the layer alone. Atoms count as bonded within 1.22 times the sum of their covalent radii plus 0.1 Å, and hollows of different stacking aren't told apart. Wavenumbers are with the slab held still, so by the reduced mass the stretch of a bond to one of its atoms is too low, by up to about half where that atom is much the lighter. The layer is held still too, so the stretch of a heavy atom's bond to one of its light atoms can be several times too low. The layer's copies are spectators, and whatever the equation names is added to them. Every structure has that same count, which stay whole on the slab but are arranged anew, and its energy is taken against the layer alone, as its own search arranged it, which needn't be the lowest way. What is added can squeeze the spectators into the rest of a small cell, which can cost more than on a wide face at this coverage. Only a metal atom that is added, bare or in a complex, may bond to spectators, and not if one of its ligands is their like. Any other bond to one counts as another species, and so as another step. Whether such a layer would form, or last at a process's temperature, isn't tested here. Each reactant and product is at its lowest found, in a cell of its own with the whole layer. But ScCp2Cl* was sought by landing the free molecule, so a lower form may lie behind a barrier. A path may pass through such a form, and the values still count from the given one.", "the_layer_alone_in_rev-vdW-DF2": {"copies_by_their_bonds": {"C to 1 Al and 1 Sc; H to 1 Sc": 3, "C to 1 Al and 1 Sc; C to 1 Sc; H to 1 Sc": 3, "C to 1 Al and 1 Sc": 3, "C to 1 Al": 2}}, "search": "The learned potential PET-MAD began 18 scans and 40 guesses with the bonds half made, tried tops in 112 further arrangements of the spectators, and refined the lowest. DFT tried 3 of its lowest paths, and a lower one may exist. Moves between sites, of the spectators too, are taken to be faster than the step.", "known_errors": ["Against 15 barriers of small molecules on Ru, Rh, Ir and NiAl, derived from measurements (three are those of functionals that match molecular beams, one of them RPBE), the mean absolute error was 0.41 eV (46% of the mean size) in rev-vdW-DF2, 0.50 (55%) in r²SCAN+rVV10, 0.35 (39%) in optB88-vdW and 0.16 (18%) in RPBE. On average rev-vdW-DF2 put the 7 from the gas 0.56 eV (77%) too low, the 5 splittings on the surface 0.29 eV (31%) too low and the 3 recombinations 0.28 eV (22%) too high. In rev-vdW-DF2, 29 differences between them of over 0.2 eV (0.87 on average) were 58% off, and 86% had the right sign. So rev-vdW-DF2 missed our pass mark (0.2 eV and 25%, with differences under 50% off and 85% right in sign). RPBE met it. Trends between faces are barely tested. No measured case had a halogen, a precursor or a large ligand, or was on Mo or a silicide.", "In all 26 whole reactions that were checked against tabulated enthalpies (of metal halides, carbonyls and RuO₄), all four methods put the way from the gaseous precursor to the film too far uphill, by a mean 1.6 to 1.9 eV a molecule (47% to 57% of the mean size). Their spread doesn't show this error, and how it's shared among the steps is unknown.", "That check is of clean faces. Among spectators only two values were checked, water's binding among O on Ru and CO's barrier to burning among O on Rh (with 0.44 of a layer, against the measured 0.5), and the mean absolute error was 0.18 eV (20% of the mean size) in rev-vdW-DF2, 0.33 (37%) in r²SCAN+rVV10, 0.18 (21%) in optB88-vdW and 0.27 (30%) in RPBE. These are too few for a pass.", "A lower arrangement may exist. A fragment that is no step's reactant has seldom had such a start.", "Of 161 random states and tops on covered faces, a search twice as long from another seed found one lower by over 0.1 eV for 29 (18%), by 1.12 eV at most, and only a higher one for 25. It found one for 1 of the 2 that had none.", "In 14 random cases with no spin in the narrower cells, VASP's r²SCAN+rVV10 gave the saddles' heights over their two ends within 0.008 eV of this program's on average (1.0% of their mean size), and 0.04 eV at worst."], "outcome": "The top is a saddle that was converged on DFT's forces, with a negative curvature along its mode. DFT relaxations from its two sides gave the structures before and after it. Those could stop at 0.05 eV/Å, so either may be a shelf and no true minimum.", "top_above_the_reactants_eV": {"covered": {"rev-vdW-DF2": 2.08, "r²SCAN+rVV10": 2.08, "optB88-vdW": 2.11, "RPBE": 3.37, "range": "1.29 eV, 54% of their mean size (0.03 eV without RPBE)"}, "clean": {"rev-vdW-DF2": 0.59, "r²SCAN+rVV10": 0.58, "optB88-vdW": 0.68, "RPBE": 1.12}}, "top_above_the_free_molecule_eV": {"covered": {"rev-vdW-DF2": 1.38, "r²SCAN+rVV10": 1.31, "optB88-vdW": 1.18, "RPBE": 3.85, "range": "2.67 eV, 138% of their mean size (0.20 eV without RPBE)", "signs": "agree"}, "clean": {"rev-vdW-DF2": -0.81, "r²SCAN+rVV10": -0.83, "optB88-vdW": -0.83, "RPBE": 0.96}}, "rise_of_the_top_from_the_clean_face_eV": {"rev-vdW-DF2": 2.19, "r²SCAN+rVV10": 2.13, "optB88-vdW": 2.01, "RPBE": 2.9, "range": "0.89 eV, 39% of their mean size (0.18 eV without RPBE)", "signs": "agree"}, "rates": {"about": "By transition-state theory, at kT/h over the highest in free energy of the top and the two sides, with no tunnelling, diffusion or count of equivalent paths. Where two fragments meet, a constant is per site, and is to be multiplied by both coverages. The adsorbate's atoms vibrate harmonically on a rigid slab, with imaginary modes and those under 50 cm⁻¹ raised to that, which understates the entropy of what is loosely bound. They leave out the layer's own vibrations and the entropy of its arrangements. The products apart have no energy here, so no rise to them is counted.", "°C": [200, 300, 400], "forward": {"rev-vdW-DF2_zero_point_change_to_the_top_eV": -0.2, "rev-vdW-DF2_prefactor_over_the_top_at_300_°C_per_s": "2.1e+12", "log10_rate_constant_per_s": {"rev-vdW-DF2": [-7.8, -4.3, -1.7], "r²SCAN+rVV10": [-7.8, -4.2, -1.7], "optB88-vdW": [-8.1, -4.5, -1.9], "RPBE": [-21.6, -15.6, -11.4], "range": [13.8, 11.4, 9.7], "range_without_RPBE": [0.3, 0.3, 0.2]}}, "from_the_gas": {"about": "Of an ideal gas that is trapped at every collision, and then either leaves or takes this step, on 15 sites a nm². It assumes a free way to where the path begins, which may be a ready hole in the layer, so the real chance may be orders of magnitude lower.", "collisions_per_site_and_s_at_10_Pa": [5600.0, 5100.0, 4700.0], "log10_chance_per_collision_if_the_way_in_is_free": {"rev-vdW-DF2": [-18.9, -16.4, -14.6], "r²SCAN+rVV10": [-18.1, -15.8, -14.1], "optB88-vdW": [-16.8, -14.7, -13.1], "RPBE": [-45.3, -38.2, -33.2], "range": [28.5, 23.5, 20.1], "range_without_RPBE": [2.1, 1.7, 1.5]}}}, "in_rev-vdW-DF2": {"apart": {"ScCp2Cl*": "it lies clear of the slab"}, "along_the_path": {"before": {"eV_against_the_top_on_the_structures_mesh": -0.92, "parting_C10–H11_Å": 1.09, "bonded": "it lies clear of the slab"}, "top": {"eV_against_the_top_on_the_structures_mesh": 0.0, "parting_C10–H11_Å": 1.5, "bonded": "C to 1 Sc; H to 1 Al and 1 Sc"}, "after": {"eV_against_the_top_on_the_structures_mesh": -0.48, "parting_C10–H11_Å": 2.6, "bonded": "C to 1 Al and 1 Sc; H to 2 Al and 1 Sc"}}, "at_the_top": {"bonds_to_the_slab_Å": {"C10–Sc(s)": [2.46], "H11–Al(s)": [1.92], "H11–Sc(s)": [1.96]}, "own_bonds_Å": {"Sc1–C2": 2.43, "Sc1–C4": 2.48, "C2–C4": 1.42, "Sc1–C6": 2.5, "C4–C6": 1.42, "Sc1–C8": 2.43, "C6–C8": 1.41, "Sc1–C10": 2.43, "C2–C10": 1.44, "C8–C10": 1.45, "Sc1–C12": 2.48, "Sc1–C14": 2.47, "C12–C14": 1.42, "Sc1–C16": 2.49, "C14–C16": 1.42, "Sc1–C18": 2.5, "C16–C18": 1.42, "Sc1–C20": 2.49, "C12–C20": 1.42, "C18–C20": 1.42, "Sc1–Cl22": 2.42}, "bader_charge_e": -1.06, "bader_charges_e": {"Sc1": 1.71, "C2": -0.18, "C4": -0.18, "C6": -0.14, "C8": -0.19, "C10": -0.47, "C12": -0.15, "C14": -0.15, "C16": -0.17, "C18": -0.12, "C20": -0.14, "Cl22": -0.73}, "work_function_eV": {"the_layer_alone": 3.36, "with_it": 3.53}, "wavenumbers_cm-1": "889i 44 51 53 71 78 90 108 119 157 158 188 236 247 266 281 326 362 400 590 604 606 624 645 759 764 766 773 786 813 821 833 835 836 863 870 877 1002 1009 1011 1023 1048 1054 1057 1104 1126 1153 1249 1264 1298 1349 1359 1361 1388 1407 1427 1431 3101 3123 3126 3128 3142 3143 3147 3158 3182", "to_the_nearest_spectators_Å": ["H9–H(l) 1.99", "H19–H(l) 2.24", "H11–H(l) 2.41"], "structure_Å": "Sc1 0.00 0.00 3.73; C2 -0.97 1.84 2.47; H3 -1.87 1.61 1.91; C4 -0.96 2.28 3.83; H5 -1.83 2.47 4.46; C6 0.39 2.41 4.22; H7 0.75 2.73 5.20; C8 1.20 2.03 3.12; H9 2.28 2.03 3.14; C10 0.38 1.66 1.99; H11 0.89 2.50 0.86; C12 0.67 -0.07 6.11; H13 0.51 0.80 6.74; C14 1.83 -0.36 5.35; H15 2.72 0.27 5.29; C16 1.63 -1.61 4.70; H17 2.34 -2.11 4.06; C18 0.35 -2.09 5.06; H19 -0.12 -3.00 4.70; C20 -0.25 -1.14 5.93; H21 -1.25 -1.21 6.35; Cl22 -1.87 -1.31 2.91; Sc(s) 0.73 0.97 -0.35; Al(s) 1.32 3.68 -0.59; H(l) 4.24 1.71 3.32; H(l) 1.18 -4.44 3.59; H(l) 0.09 4.59 1.77"}}, "notes": ["ScCp2Cl* is bound differently on the clean face (Cl to 1 Sc), so the two faces' values are of unlike states.", "In RPBE the reactant lies above the free molecule at this structure, so barriers and rates from that state mean little there."], "run_times": ["a search for a fragment's layers with the learned potential PET-MAD (287 atoms): 15,660 s on 16 vCPUs (Intel Xeon).", "anneals by molecular dynamics, and relaxations with a learned potential, and not DFT (189 atoms): 122 s on one shared H100.", "relaxations with a learned potential, and not DFT (189 atoms): 2 s on one shared H100.", "rev-vdW-DF2 relaxation of a slab in our DFT code, 4 runs (189 atoms): 220 to 397 s each on 16 vCPUs (AMD EPYC, Intel Xeon).", "rev-vdW-DF2 single point on a slab in our DFT code, with a search for lower electronic states, 4 runs (189 to 211 atoms): 50 to 416 s each on 16 vCPUs (AMD EPYC, Intel Xeon).", "a search for a fragment's poses with the learned potential PET-MAD (134 atoms): 1,449 s on 16 vCPUs (Intel Xeon).", "a search for a step's saddles with the learned potential PET-MAD, 2 runs (134 to 211 atoms): 1,583 to 4,266 s each on 16 vCPUs (AMD EPYC, Intel Xeon).", "a search for a fragment's poses among spectators with the learned potential PET-MAD (211 atoms): 1,272 s on 16 vCPUs (AMD EPYC).", "rev-vdW-DF2 search for a saddle and its ends in our DFT code, with the learned potential PET-MAD choosing the steps (211 atoms): 2,805 s on 16 vCPUs (Intel Xeon).", "r²SCAN+rVV10 single point on a slab in our DFT code, with a search for lower electronic states, 2 runs (189 to 211 atoms): 133 to 170 s each on 16 vCPUs (AMD EPYC).", "optB88-vdW single point on a slab in our DFT code, with a search for lower electronic states, 2 runs (189 to 211 atoms): 143 to 358 s each on 16 vCPUs (Intel Xeon).", "RPBE single point on a slab in our DFT code, with a search for lower electronic states, 2 runs (189 to 211 atoms): 42 to 51 s each on 16 vCPUs (AMD EPYC, Intel Xeon).", "rev-vdW-DF2 force constants of an adsorbate by finite differences in our DFT code, 4 runs (211 atoms): 1,039 to 2,299 s each on 16 vCPUs (AMD EPYC, Intel Xeon)."]}